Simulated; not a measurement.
{"formula": "GeSb2Te4", "space_group": "R3m", "property": "point defect", "of": {"defect": "Sb vacancy", "site": ["Sb", "3a", 0, 0, 0.5739]}, "method": {"name": "r²SCAN+rVV10 supercell at one k-point, searched from several starting structures in PBEsol, corrected for its size, and set against HSE06's band edges", "program": "VASP 6.6.1, with our DFT code for the band edges and the permittivity, and pydefect 0.10.1 for the correction", "known_error": "This sort of defect wasn't checked systematically, but donors' levels deeper than 0.1 eV were 0.4 eV from measured ones on average, and anion vacancies' 0.6 eV; formation energies were 0.5 eV off for Schottky and Frenkel pairs, nearly all in halides, and a like calculation of neutral oxygen vacancies was 0.8 eV off."}, "notes": ["Charges from +1 to −3 were calculated, in a supercell of 49 atoms whose images lie 11.2 Å apart. There, at one mean-value k-point, away from Γ, VASP relaxed 20 defect structures with PBEsol, and then, with r²SCAN+rVV10, the best at each charge that the defect held. A relaxation stops, often at its first step in the second functional, once it is predicted to gain under 4 meV more in the first or 8 meV in the second, and that gain is counted. One that runs out of steps may have up to 50 meV left. The size correction (after Kumagai and Oba) uses a static permittivity of 34 to 156 by axis, from our DFT code's perturbation theory with r²SCAN. That functional gives this crystal a direct gap of only 0.25 eV, so the permittivity is a rough one, from a coarse k-mesh that avoids the points of high symmetry. Of two sites it is on the one that is lowest at a charge of −3, by 0.34 eV in PBEsol. Its other charges were started only there, and on another site its levels may differ.", "At a charge of −1 or above, the vacancy's holes can bond the anions around it in many ways. So further starting structures brought those anions together, or moved one towards the empty site. The most promising new structures, if any, were also relaxed in r²SCAN+rVV10, and count where it finds them clearly lower. A still lower one isn't ruled out.", "The remaining notes are on the crystal's structure and ground state.", "Without spin–orbit coupling, a narrow gap in r²SCAN+rVV10 of a compound of Sb, Te, Hg or Tl can be too wide as well as too narrow.", "With spin–orbit coupling a gap in r²SCAN+rVV10 is usually too narrow, so it needn't be nearer the real one than the gap without."], "caution": "Some of these results are doubtful; see the notes after them.", "structure": {"cell": {"a": 4.243, "c": 41.948}, "sites": [["Ge", "3a", 0, 0, 0], ["Sb", "3a", 0, 0, 0.1452], ["Sb", "3a", 0, 0, 0.5739], ["Te", "3a", 0, 0, 0.2821], ["Te", "3a", 0, 0, 0.4379], ["Te", "3a", 0, 0, 0.7], ["Te", "3a", 0, 0, 0.8603]], "relaxed_in": "r²SCAN+rVV10", "starting_structure": "a calculated one from the Materials Project"}, "values": {"host_band_gap_eV": 0.4, "stable_charges": [0, -1, -2, -3], "transition_levels": [{"charges": "0/-1", "above_valence_band_eV": 0.0, "below_conduction_band_eV": 0.4, "kind": "shallow acceptor"}, {"charges": "-1/-2", "above_valence_band_eV": 0.0, "below_conduction_band_eV": 0.4, "kind": "shallow acceptor"}, {"charges": "-2/-3", "above_valence_band_eV": 0.01, "below_conduction_band_eV": 0.39, "kind": "shallow acceptor"}], "formation_energy_with_fermi_level_at_valence_band_top_eV": {"0": -0.35, "-1": -0.35, "-2": -0.35, "-3": -0.34}, "formation_energy_with_fermi_level_in_mid_gap_eV": -0.94, "growth_for_these_energies": {"favours_the_defect": "most", "chemical_potentials_from_elements_at_0_K_eV": {"Sb": -0.11}, "in_equilibrium_with": ["the phases into which the crystal would decompose, in its place", "elemental Ge", "solid GeSbTe₃ (structure by analogy)", "solid GeSb₆Te₁₀ (structure by analogy)"]}}, "ground_state": {"method": "r²SCAN+rVV10", "program": "our DFT code", "energy_above_hull_meV_per_atom": 15, "magnetic_order": "none"}, "notes_on_the_results": {"notes": ["Its formation energy is below zero at every Fermi level, so either the crystal takes up this defect in bulk, or a competing phase that would limit it isn't listed.", "Aligned by the mean electrostatic potential, HSE06's valence-band top lies 0.05 eV below r²SCAN+rVV10's, and its conduction-band bottom 0.07 eV above r²SCAN+rVV10's, whose gap is 0.28 eV with the supercell's settings. Spin–orbit coupling is left out, and may narrow that gap by up to a few tenths of an eV. Unless it is said below, a deep level stays put while those edges move, so its depth changes by that edge's shift.", "The level (0/−1) is shallow: no deeper state of its hole was found by a search that began in PBEsol, and a hydrogen-like model with a calculated band mass of 0.24 free-electron masses binds it by under 0.01 eV. The level (−1/−2) is shallow: no deeper state of its hole was found by a search that began in PBEsol, and a hydrogen-like model with a calculated band mass of 0.24 free-electron masses binds it by under 0.01 eV. The level (−2/−3) is shallow: no deeper state of its hole was found by a search that began in PBEsol, and a hydrogen-like model with a calculated band mass of 0.24 free-electron masses binds it by under 0.01 eV.", "At a charge of −3, its 6 nearest Te (at first 3.00 to 3.14 Å away) move about 0.1 Å inwards.", "These energies put the crystal 15 meV per atom above its competing phases of other formulas, which is within the functional's error, so it is taken as level with them, which narrows the chemical potentials' range or fixes them.", "With the Fermi level at the valence-band top, the formation energy is 1.90 eV at a charge of +1. By these runs that charge is never stable, and in a larger cell the defect may not keep it.", "The remaining notes are on the crystal's structure and ground state.", "Another structure of this formula, one from Alexandria in space group R-3m, lies 7 meV per atom below the crystal."]}, "run_times": {"this_property": ["Our DFT code, r²SCAN single point, 2 runs (7 atoms): 5 s (49 k-points) and 8 s (196 k-points) on 4 vCPUs (AMD EPYC 9R45).", "Our DFT code, r²SCAN single point with band energies, 4 runs (7 atoms): from 6 s (121 k-points, bands at 3 k-points) to 14 s (121 k-points, bands at 88 k-points) on 4 vCPUs, summing to 39 s.", "Our DFT code, HSE06 single point with band energies, 2 runs (7 atoms, 100 k-points, bands at 3 k-points): 74 to 80 s each on 16 vCPUs (AMD EPYC).", "Our DFT code, r²SCAN DFPT permittivity and Born charges with their ground state (7 atoms, 49 k-points): 4.8 min on 4 vCPUs (Intel Xeon 6975P-C).", "Our DFT code, r²SCAN DFPT Γ-point phonons with their ground state (7 atoms, 49 k-points): 14 min on 4 vCPUs (AMD EPYC 9R45).", "pydefect, finite-size charge corrections, 21 runs: 2 to 4 s each on 4 vCPUs, summing to 62 s.", "Its runs, timed or not, include those on the perfect crystal, and any on an element, but not those behind its hull of competing phases."]}}